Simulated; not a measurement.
{"formula": "Sr3TeSe2", "space_group": "P-3m1", "property": "Seebeck coefficient against doping and temperature", "of": {"carriers": "holes"}, "method": {"name": "Boltzmann equation at a constant relaxation time, on HSE06's bands with spin–orbit coupling, as our own script fitted them to its levels and r²SCAN's", "program": "The DFT code and BoltzTraP2 26.3.1", "known_error": "In our only tests with gaps over 1 eV in r²SCAN, on three oxides and TiCoSb, whose gaps reach 2.2 eV, it fell short of all 14 measured coefficients, typically by a third. Our checks add no k-points between the lines that a note describes, so a value can occasionally be off by several times what they show, above all where many bands cross near an edge, as in a supercell."}, "notes": ["Each mass is that of one parabolic band with as many holes and the same conductivity or Seebeck coefficient.", "The values without an axis are for grains of all orientations side by side.", "While one sign of carrier conducts, the coefficient depends on how the relaxation time changes with energy, and not on its length. The second set of values has scattering in proportion to the density of states, which in doped crystals missed measurements by more, nearly always falling short, and sometimes had the wrong sign.", "The highest power factor is sought among the dopings of 10¹⁷ to 10²¹ per cm³ that give the coefficient the carriers' own sign, and leave the Fermi level within 0.5 eV of the gap.", "Doping only moves the Fermi level in the static crystal's bands, which is crude at 10²¹ per cm³. Phonon drag and polarons are left out, and whether the crystal can be so doped or so heated isn't calculated.", "The remaining notes are on the crystal's structure and ground state.", "The gap in r²SCAN+rVV10 is typically 20 to 30% too narrow, by our tests.", "With spin–orbit coupling a gap in r²SCAN+rVV10 is usually too narrow, so it needn't be nearer the real one than the gap without."], "structure": {"cell": {"a": 4.51, "c": 11.07}, "sites": [["Sr", "1a", 0, 0, 0], ["Sr", "2d", "1/3", "2/3", 0.3195], ["Te", "1b", 0, 0, 0.5], ["Se", "2d", "1/3", "2/3", 0.8403]], "relaxed_in": "r²SCAN+rVV10", "starting_structure": "a calculated one from the Open Quantum Materials Database"}, "values": {"net_doping_per_cm3": [1e+18, 1e+19, 1e+20, 1e+21], "seebeck_coefficient_microvolt_per_K": {"300 K": [426, 236, 91, 29], "600 K": [531, 336, 158, 56], "900 K": [594, 397, 211, 84]}, "seebeck_coefficient_with_scattering_by_density_of_states_microvolt_per_K": {"300 K": [358, 169, 40, 7], "600 K": [459, 264, 96, 13], "900 K": [521, 324, 142, 24]}, "seebeck_coefficient_by_axis_microvolt_per_K": {"a": {"300 K": [429, 240, 95, 27], "600 K": [535, 339, 161, 55], "900 K": [597, 400, 213, 84]}, "c": {"300 K": [399, 205, 34, 51], "600 K": [482, 285, 109, 74], "900 K": [556, 360, 185, 82]}}, "conductivity_over_relaxation_time_1e18_per_ohm_m_s": {"300 K": [0.048, 0.46, 3.5, 19], "600 K": [0.036, 0.35, 3.1, 19], "900 K": [0.03, 0.29, 2.7, 18]}, "conductivity_over_relaxation_time_by_axis_1e18_per_ohm_m_s": {"a": {"300 K": [0.064, 0.62, 5.0, 27], "600 K": [0.05, 0.49, 4.3, 27], "900 K": [0.042, 0.41, 3.8, 26]}, "c": {"300 K": [0.014, 0.13, 0.67, 3.6], "600 K": [0.0078, 0.074, 0.49, 3.2], "900 K": [0.0052, 0.05, 0.4, 2.8]}}, "fermi_level_below_the_valence_band_top_eV": {"300 K": [-0.06, 0.0, 0.1, 0.38], "600 K": [-0.19, -0.07, 0.07, 0.37], "900 K": [-0.35, -0.17, 0.03, 0.35]}, "conductivity_mass_in_electron_masses": {"300 K": [0.59, 0.61, 0.8, 1.5], "600 K": [0.78, 0.8, 0.92, 1.5], "900 K": [0.95, 0.96, 1.1, 1.5]}, "seebeck_mass_in_electron_masses": {"300 K": [0.59, 0.61, 0.69, 0.96], "600 K": [0.67, 0.68, 0.71, 0.96], "900 K": [0.73, 0.73, 0.76, 0.98]}, "highest_power_factor_over_relaxation_time_1e10_W_per_m_K2_s": {"300 K": 3.2, "600 K": 7.7, "900 K": 13}, "doping_at_that_power_factor_per_cm3": {"300 K": 4e+19, "600 K": 1e+20, "900 K": 3e+20}, "seebeck_coefficient_at_that_power_factor_microvolt_per_K": {"300 K": 138, "600 K": 153, "900 K": 142}, "gap_of_these_bands_eV": 2.26}, "ground_state": {"method": "r²SCAN+rVV10", "program": "dft", "energy_above_hull_meV_per_atom": 15, "magnetic_order": "none"}, "notes_on_the_results": {"notes": ["The bands are r²SCAN's, corrected by a fit to HSE06's own levels at 38 k-points. Near the edges the fit misses a point that is left out of it by about 1 meV, on average.", "The bands have a gap of 2.26 eV, against a gap of 1.93 eV in r²SCAN with spin–orbit coupling.", "Within 0.3 eV of their top, the valence bands have maxima at Γ (one valley) and at Γ (one valley, 0.26 eV lower).", "The sums count the calculated bands' states within 1.2 eV of the band edges, with BoltzTraP2's limit on the Fermi function's argument (fd._FD_XMAX) set to 60. For the second set, our script finds the mean squared velocity at each energy in bins of 0.005 meV, on up to eight randomly shifted k-meshes.", "BoltzTraP2 interpolated the bands from 459 k-points that symmetry leaves distinct, and misses further points near the edges by about 1 meV. The crystal's lattice planes lie up to 11.1 Å apart, so each k-point near a band edge was put on a line of 12 across the zone, at right angles to those planes. As a check, the sums were repeated with lines of half as many, and with a Fourier series that is smoother from one line to the next, each time with other random shifts. That changes the given tables of Seebeck coefficients and conductivities by 1% or less, with a coefficient's size taken as at least 86 μV/K and at most 500."]}, "run_times": {"this_property": ["r²SCAN single point, 2 runs (6 atoms): 6 s (50 k-points) and 12 s (243 k-points) on 4 vCPUs (AMD EPYC).", "r²SCAN single point with band energies, 2 runs (6 atoms, 50 k-points): 9 s (bands at 20 k-points) and 10 s (bands at 52 k-points) on 4 vCPUs (AMD EPYC).", "r²SCAN+SOC single point with band energies, 3 runs (6 atoms, 50 k-points): from 14 s (bands at 31 k-points) to 31 s (bands at 110 k-points) on 16 vCPUs (Intel Xeon), summing to 67 s.", "r²SCAN+SOC single point with band energies, 2 runs (6 atoms, 50 k-points): 17 s (bands at 4 k-points) and 22 s (bands at 7 k-points) on 4 vCPUs (Intel Xeon).", "Gaussian-process model of a hybrid's correction to the bands, 3 runs: 1 to 2 s each on 4 vCPUs (AMD EPYC), summing to 5 s.", "HSE06+SOC single point with band energies, 2 runs (6 atoms, 36 k-points, light settings): 1.8 min (bands at 13 k-points) and 2.4 min (bands at 18 k-points) on 16 vCPUs (Intel Xeon).", "r²SCAN+SOC single point with band energies, 2 runs (6 atoms, 50 k-points, bands at 138 k-points): 77 to 94 s each on 16 vCPUs (Intel Xeon).", "BoltzTraP2, band interpolation and Boltzmann transport, 3 runs (6 atoms, 5 bands): from 9 s to 10 s (both of those: 459 irreducible k-points) on 4 vCPUs (AMD EPYC), summing to 28 s.", "BoltzTraP2, band interpolation and search for valleys (6 atoms, 5 bands, 189 irreducible k-points): 3 s on 4 vCPUs (AMD EPYC).", "Together these used 2.3 vCPU-hours."]}}